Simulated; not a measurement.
{"formula": "SrMgAsF", "space_group": "P4/nmm", "property": "Bader charges", "method": {"name": "r²SCAN, with Bader's analysis of the density", "program": "our DFT code", "known_error": "In our tests on over 100 crystals, our DFT code's and VASP's mean charges of an element differed by 0.01 e in the median, and by about 0.3 e at most, in perchlorates, where our DFT code's match a calculation with all the electrons."}, "notes": ["A Bader charge is not an oxidation state: in a salt it's usually smaller, and in an alloy it also counts how the atoms share the space.", "Our own script averages the atoms' charges, and gives any maximum of the density on a bond between two like atoms of a non-metal or metalloid to those atoms.", "The remaining notes are on the crystal's structure and ground state.", "The gap in r²SCAN is typically 20 to 30% too narrow, by our tests."], "structure": {"origin_choice": 2, "cell": {"a": 4.261, "c": 9.153}, "sites": [["Sr", "2c", 0.25, 0.25, 0.3567], ["Mg", "2a", 0.75, 0.25, 0], ["As", "2c", 0.25, 0.25, 0.8263], ["F", "2b", 0.75, 0.25, 0.5]], "relaxed_in": "r²SCAN", "starting_structure": "a calculated one, made by putting other elements into a structure from the Materials Project or the Crystallography Open Database and relaxing it with the learned potential PET-OMat"}, "values": {"mean_charges_e": {"Sr": 1.63, "Mg": 1.58, "As": -2.33, "F": -0.88}, "mean_basin_volumes_Å3": {"Sr": 18.3, "Mg": 6.4, "As": 43.6, "F": 14.8}}, "ground_state": {"method": "r²SCAN", "program": "our DFT code", "energy_above_hull_meV_per_atom": 19, "magnetic_order": "none"}, "run_times": {"this_property": ["Our DFT code, r²SCAN single point with Bader charges (8 atoms, 216 k-points): 9 s on 4 vCPUs (AMD EPYC)."]}}